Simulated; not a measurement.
{"formula": "SrAg3Sn", "space_group": "Cm", "property": "Mössbauer parameters", "of": {"nucleus": "119Sn"}, "method": {"name": "r²SCAN", "program": "dft", "known_error": "In our tests its isomer shifts missed 27 measured ones by 0.12 mm/s on average, and its splittings were typically a quarter off, and too large for tin(II)."}, "notes": ["The parameters are for atoms at rest. Velocities are for the γ ray of 23.87 keV. The splitting has the sign of eQVzz, for the excited level's tabulated quadrupole moment Q of −132 mb (Stone, IAEA, INDC(NDS)-0833, 2021).", "The isomer shift is against CaSnO₃ or SnO₂, from the density at the nucleus by a straight line that is fitted to the measured shifts of 27 sites. How well it ranks similar crystals hasn't been tested.", "Spin–orbit coupling is left out, which can move the gradients at and beside Sn. In our tests it moved some heavy elements' by next to nothing, and Bi's in Bi₂Se₃ by over half."], "structure": {"cell": {"a": 7.208, "b": 6.876, "c": 6.126, "beta": 125.65}, "sites": [["Sr", "2a", 0, 0, 0], ["Ag", "2a", 0.3333, 0, 0.7328], ["Ag", "4b", 0.4954, 0.2147, 0.4919], ["Sn", "2a", 0.6689, 0, 0.2699]], "relaxed_in": "r²SCAN", "starting_structure": "a calculated one from the Alexandria database"}, "values": {"sites": {"Sn": {"isomer_shift_mm_per_s": 1.9, "quadrupole_splitting_mm_per_s": -0.6, "Vzz_1e21_V_per_m2": 6.96, "asymmetry": 0.43, "Vzz_axis": "towards a neighbouring Ag"}}}, "ground_state": {"method": "r²SCAN", "program": "dft", "energy_above_hull_meV_per_atom": 97, "magnetic_order": "none"}, "notes_on_the_results": {"notes": ["By Löwdin's projections, Sn's valence shell holds 1.49 s and 3.37 p electrons, of which the p orbital along the axis of Vzz holds 1.08 electrons, and the two across it 1.14 each on average. These counts move charge from anions to cations, so they compare only between sites with like neighbours, and to about 0.03 electron. In our tests an imbalance of under 0.2 electron followed the gradient poorly. In a few test crystals an s electron was worth about +3.6 mm/s of shift, and a p electron −0.4."]}, "run_times": {"this_property": ["r²SCAN single point with electric field gradients, 2 runs (5 atoms): 19 s (1,600 k-points) and 25 s (3,120 k-points) on 16 vCPUs (AMD EPYC).", "r²SCAN single point (5 atoms, 800 k-points): 46 s on 4 vCPUs (AMD EPYC).", "Together these used 15 vCPU-minutes."]}}